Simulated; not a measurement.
{"formula": "Cs3RbCu2P2", "space_group": "Pm", "property": "Bader charges", "method": {"name": "r²SCAN+rVV10, with Bader's analysis of the density", "program": "our DFT code", "known_error": "In our tests on over 100 crystals, our DFT code's and VASP's mean charges of an element differed by 0.01 e in the median, and by about 0.3 e at most, in perchlorates, where our DFT code's match a calculation with all the electrons."}, "notes": ["A Bader charge is not an oxidation state: in a salt it's usually smaller, and in an alloy it also counts how the atoms share the space.", "Our own script averages the atoms' charges, and gives any maximum of the density on a bond between two like atoms of a non-metal or metalloid to those atoms."], "caution": "The crystal's structure or ground state is in some doubt; see the notes after the results.", "structure": {"cell": {"a": 6.276, "b": 6.136, "c": 6.919, "beta": 111.01}, "sites": [["Cs", "1a", 0, 0, 0], ["Cs", "1a", 0.3501, 0, 0.6751], ["Cs", "1b", 0.0841, 0.5, 0.3435], ["Rb", "1b", 0.743, 0.5, 0.666], ["Cu", "2c", 0.543, 0.2475, 0.1769], ["P", "1a", 0.7428, 0, 0.403], ["P", "1b", 0.3585, 0.5, 0.9478]], "relaxed_in": "r²SCAN+rVV10", "starting_structure": "a calculated one from the Open Quantum Materials Database"}, "values": {"mean_charges_e": {"Cs": 0.68, "Rb": 0.73, "Cu": -0.08, "P": -1.3}, "mean_basin_volumes_Å3": {"Cs": 35.8, "Rb": 28.2, "Cu": 21.3, "P": 35.4}}, "ground_state": {"method": "r²SCAN+rVV10", "program": "our DFT code", "energy_above_hull_meV_per_atom": 4, "magnetic_order": "none"}, "notes_on_the_results": {"notes": ["The remaining notes are on the crystal's structure and ground state.", "At its size, the gap in r²SCAN+rVV10 is typically 20 to 40% too narrow, by our tests, and can be under half the real one."]}, "run_times": {"this_property": ["Our DFT code, r²SCAN+rVV10 single point with Bader charges (8 atoms, 150 k-points): 61 s on 4 vCPUs (Intel Xeon)."]}}